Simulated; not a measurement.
{"formula": "Ta3W", "space_group": "Fm-3m", "property": "shifts of the vibrations at Γ with pressure", "method": {"name": "harmonic modes at Γ, from force constants by perturbation theory in r²SCAN, in cells with 2% less and more volume, with the shape and atoms relaxed", "program": "The DFT code, with our own scripts for the modes and their slopes", "known_error": "In our only test on a metal, Sb, the slope was nearly twice the measured one, while in 14 insulators without moments, half of 62 measured slopes, all under 10 cm⁻¹ per GPa, were met within 0.4."}, "notes": ["A Grüneisen parameter is −d ln ν/d ln V, and a slope is that times the frequency over the bulk modulus, both at zero pressure and 0 K.", "In our tests, two codes' Grüneisen parameters differed by up to 0.15 for lines above 170 cm⁻¹, and mostly by up to 0.4 for those from 90 to 150, and none under 90 was compared. For a line near 90 cm⁻¹ that pressure softens fast, they were −5.9 and −4.4.", "The k-points can move a metal's low modes far: in our tests a denser mesh raised one by half in one metal, and made a large imaginary one real in another.", "The values leave out spin–orbit coupling."], "caution": "Some of these results are doubtful; see the notes after them.", "structure": {"cell": {"a": 6.526}, "sites": [["Ta", "4a", 0, 0, 0], ["Ta", "8c", 0.25, 0.25, 0.25], ["W", "4b", 0.5, 0.5, 0.5]], "relaxed_in": "r²SCAN", "starting_structure": "an ordered model of a disordered alloy, made by putting other elements into a structure from the Materials Project or the Crystallography Open Database and relaxing it with the learned potential PET-OMat"}, "values": {"highest_mode_slope_cm-1_per_GPa": 1.4, "highest_mode_gruneisen_parameter": 1.76, "least_gruneisen_parameter_of_modes_from_50_cm-1": 1.76, "modes": [{"frequency_cm-1": 148, "symmetry": "T1u", "allowed_in": "infrared", "gruneisen_parameter": 2.2, "slope_cm-1_per_GPa": 1.4, "kinetic_energy_and_motion": "W 56%, Ta 44%"}, {"frequency_cm-1": 156, "symmetry": "T2g", "allowed_in": "Raman", "gruneisen_parameter": 2.0, "slope_cm-1_per_GPa": 1.4, "kinetic_energy_and_motion": "Ta 100%"}, {"frequency_cm-1": 182, "symmetry": "T1u", "allowed_in": "infrared", "gruneisen_parameter": 1.76, "slope_cm-1_per_GPa": 1.4, "kinetic_energy_and_motion": "Ta 81%, W 19%"}], "bulk_modulus_GPa": 229}, "ground_state": {"method": "r²SCAN", "program": "dft", "energy_above_hull_meV_per_atom": 24, "magnetic_order": "none"}, "notes_on_the_results": {"notes": ["If it's really a metal, free electrons largely hide the infrared lines.", "A separate calculation of its harmonic spectrum, by frozen waves, found no imaginary mode at its own wavevectors.", "The remaining notes are on the crystal's structure and ground state.", "The crystal lies 24 meV per atom above another structure of this formula, one from Alexandria in space group Immm."]}, "run_times": {"this_property": ["r²SCAN relaxation in a fixed cell, 3 runs (4 atoms, 15×15×15 k-mesh, 1 step): 8 to 10 s each on 4 vCPUs (AMD EPYC), summing to 26 s.", "r²SCAN DFPT Γ-point phonons with their ground state, 3 runs (4 atoms, 14×14×14 k-mesh): 75 to 94 s each on 16 vCPUs, summing to 4.2 min.", "Together these used 69 vCPU-minutes."]}}